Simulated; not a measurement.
{"material": "amorphous SiO₂/largely crystalline HfO₂ with an oxide layer of 50% La and 50% Na, at 10.9×10¹⁴ cations/cm²", "family": "thinner and thicker dipole layers between amorphous silica and largely crystalline hafnia", "design": {"dopant": "Na", "codopant": "La", "share": 50, "cations": 12}, "added_cations_1e14_per_cm2": {"La": 5.44, "Na": 5.44}, "method": "Learned potentials made this structure. NEP89 quenched the two films, and PET-MAD relaxed them, and then, with every mass set to 25 u, melted the middle of the stack at 5000 K, held it at 3200 K for 4.5 ps, cooled it to 1400 K in 9 ps and then to 100 K, and relaxed it. r²SCAN at 500 eV (PAW, Γ point, dipole correction) then relaxed it for up to 12 steps, towards 0.12 eV/Å. Atoms tagged 0 stayed where the potentials put them, and those tagged 2 moved as one body. The undoped stacks' and crystalline oxides' values were calculated beforehand in the DFT code, with the same PAW files. A threshold shift is the vacuum step of a blank, which is the same stack with a layer of HfO₂, less this stack's. The blank's layer has as many cations as this one. What HSE06 adds to the blank is taken from a blank with eight. No cell was tested for whether bonds still join the silica to the hafnia.", "check_against_measurements": "At this dose the method failed its check. With La, Al and Y, mean shifts from the blank were 0.37 V off, where predicting no shift gives 0.29, though the three came out in the measured order. From the stack with no layer, which wasn't the check's zero, they were 0.20 V off. The measured values were interpolated or scaled from other doses, and the other elements and quantities are unchecked at this one. Measured with La alone, in other stacks: −55 mV for each 10¹⁴/cm² (Suarez-Segovia et al., IEEE Electron Device Letters), and −0.35 V from a cap of unknown dose (Sato et al., VLSI Symposium 2008). No measured shift was compared for Na.", "limits": "There is no silicon channel, gate metal or fixed charge, and the layer was put at the interface by hand. The potentials have no explicit long-range electrostatics. PET-MAD's energies favour large dipoles more than r²SCAN's do, so it probably exaggerates differences between layers. The slab's free faces can set its gap. The melt's height is fixed by an assumed volume for each oxide, which the added thickness mostly repeats.", "note": "This is one small glass. Its step scatters from glass to glass by 0.6 to 1.2 V, depending on the layer, so only the mean of many is a prediction. A state's shares are as the DFT code divides it among the atoms, and another division would give other shares.", "zero_of_the_shifts": "The blank only adds HfO₂ to HfO₂, which should shift nothing, yet its vacuum step lies 0.41 ± 0.05 V from that of the stack with no layer, for an unknown cause. So the zero of these shifts is unsure by about that much, and those from the blank were mostly more negative than the measured ones.", "threshold_shift_of_all_cells_V": {"mean": -1.613, "standard_error": 0.081, "cells": 126, "mean_from_the_stack_with_no_layer": -1.198}, "r2SCAN": {"vacuum_step_hafnia_less_silica_eV": 0.508, "slab_gap_eV": 3.467, "highest_filled_state_shares": {"Si": 0.0, "O": 0.94, "Hf": 0.03, "La": 0.02, "Na": 0.0}, "lowest_empty_state_shares": {"Si": 0.23, "O": 0.68, "Hf": 0.0, "La": 0.01, "Na": 0.07}, "threshold_shift_V": -2.171, "largest_force_left_eV_per_angstrom": 0.115, "dopants": {"La": {"effective_coordination_number": 5.72, "oxygen_bond_angstrom": 2.46, "share_of_its_oxygens_on_Si": 0.36, "share_of_its_oxygens_on_Hf": 0.68}, "Na": {"effective_coordination_number": 4.45, "oxygen_bond_angstrom": 2.377, "share_of_its_oxygens_on_Si": 0.62, "share_of_its_oxygens_on_Hf": 0.5}}, "Si_O_Si_bridges": 42, "oxygens_on_one_Si": 12, "O_O_bonds": 0}, "structure_from_the_learned_potentials": {"cell_angstrom": [10.5, 10.5, 30.0], "elements": "Si O O Si O O O O O O O O O O Si O O O O Si O Si O Si O O O Si O O Si O Si Si O O O O O Si O O Si Si Si Si Si O O O O O O Si Si O O O Si Si Si Si O O O O O O Si Si O O O O O Hf O O Hf Hf O O O Hf Hf O Hf O Hf O O Hf O O O O O O O O O O Hf Hf O Hf O Hf Hf Hf O O Hf O O O O O O O O Hf O O O O O O Hf O O Hf O Hf Hf O Hf O Hf Hf Hf O O O La O La La La O O La O Na Na O O O La Na Na O O O O Na O Na", "tags": "011000001100101101111111010100100110011011101011111001101100001100000110122221121212221222111222221221211121111121112211121121211222111122212122111111111111111111111111", "positions_angstrom": [[5.218, 5.362, 8.039], [1.173, 5.961, 11.588], [7.052, 3.077, 10.086], [4.324, 3.213, 6.15], [1.137, 1.319, 5.965], [6.629, 0.207, 6.168], [0.399, 10.289, 8.12], [4.559, 6.758, 7.48], [1.175, 5.086, 8.935], [10.216, 3.169, 12.46], [2.836, 3.386, 5.508], [2.194, 7.564, 6.695], [0.734, 8.519, 10.236], [7.838, 1.337, 8.285], [1.886, 3.669, 9.297], [9.654, 6.57, 9.958], [4.456, 1.588, 6.278], [8.751, 9.167, 9.485], [7.72, 9.233, 14.62], [7.118, 4.105, 14.835], [5.596, 5.288, 9.578], [4.622, 9.657, 9.487], [1.136, 2.572, 10.256], [5.853, 5.914, 12.839], [0.028, 6.51, 5.547], [8.626, 4.439, 14.411], [10.154, 7.907, 7.7], [0.201, 7.152, 11.188], [5.563, 3.87, 5.274], [4.366, 4.037, 7.572], [2.75, 2.995, 14.451], [4.326, 9.26, 6.327], [7.028, 4.199, 5.975], [10.09, 5.249, 9.125], [7.565, 8.928, 11.942], [3.38, 8.829, 8.692], [7.637, 2.713, 6.184], [6.058, 8.725, 9.713], [5.032, 3.503, 11.577], [1.472, 2.885, 6.244], [4.357, 5.873, 12.134], [5.425, 9.808, 13.346], [6.759, 8.882, 13.386], [0.607, 7.782, 6.377], [3.65, 4.431, 11.78], [0.201, 0.11, 6.498], [7.389, 9.405, 10.429], [6.919, 5.348, 11.699], [3.695, 3.415, 15.684], [5.904, 4.813, 14.004], [0.916, 6.787, 15.485], [1.792, 2.91, 7.836], [9.182, 0.542, 6.187], [6.203, 4.274, 10.721], [7.806, 1.673, 9.837], [9.522, 5.233, 7.597], [6.211, 7.336, 13.448], [3.092, 4.169, 10.257], [10.381, 8.952, 8.933], [7.81, 1.194, 6.683], [5.103, 0.162, 6.72], [3.623, 8.076, 7.266], [9.508, 4.005, 9.944], [6.982, 0.488, 10.56], [5.194, 0.178, 8.327], [0.514, 9.245, 5.663], [6.644, 5.122, 7.27], [0.252, 3.848, 5.771], [9.777, 5.136, 6.009], [10.163, 2.869, 10.933], [2.759, 4.015, 13.072], [8.309, 4.967, 5.288], [0.706, 6.927, 20.657], [5.489, 8.418, 22.902], [5.49, 5.699, 22.717], [1.992, 6.953, 24.299], [1.991, 5.7, 22.717], [10.235, 1.948, 17.703], [8.908, 5.295, 20.591], [5.487, 1.698, 24.291], [7.18, 9.45, 21.049], [3.737, 0.405, 24.655], [3.247, 6.954, 19.999], [7.238, 9.535, 23.188], [0.239, 4.29, 23.205], [1.986, 3.173, 22.909], [1.983, 5.246, 20.314], [7.235, 2.845, 24.725], [8.986, 1.698, 24.293], [8.988, 3.176, 22.912], [1.103, 8.492, 18.316], [3.745, 10.301, 14.359], [8.428, 4.07, 18.972], [7.238, 8.099, 24.721], [1.982, 0.449, 22.704], [8.993, 5.704, 22.724], [8.985, 0.451, 22.704], [1.991, 8.42, 22.901], [0.156, 4.412, 21.097], [0.236, 2.844, 24.726], [5.487, 0.447, 22.703], [6.78, 1.722, 20.102], [3.738, 4.288, 23.198], [0.167, 10.468, 18.262], [8.843, 7.405, 16.61], [5.357, 3.286, 20.41], [3.74, 8.101, 24.72], [1.915, 8.452, 20.269], [8.603, 2.102, 19.113], [1.818, 1.59, 20.594], [5.146, 3.727, 18.569], [10.289, 1.378, 20.081], [5.489, 6.951, 24.3], [7.71, 1.426, 17.427], [9.861, 4.938, 16.917], [3.829, 9.36, 21.049], [7.235, 0.403, 24.66], [3.742, 5.656, 24.672], [8.912, 9.659, 18.855], [7.769, 6.961, 20.97], [4.09, 1.652, 20.575], [3.74, 9.536, 23.184], [6.531, 6.969, 18.226], [1.994, 3.237, 19.687], [7.24, 5.656, 24.678], [3.86, 4.532, 21.09], [8.99, 8.422, 22.91], [0.216, 9.399, 21.071], [8.979, 8.465, 20.489], [5.489, 3.172, 22.906], [0.247, 5.657, 24.681], [1.985, 1.698, 24.292], [10.159, 10.305, 16.318], [5.488, 0.103, 20.47], [8.027, 5.743, 17.503], [5.542, 9.814, 18.697], [0.24, 9.538, 23.186], [0.234, 0.403, 24.661], [8.992, 6.955, 24.306], [0.38, 6.579, 17.392], [7.238, 4.29, 23.203], [2.062, 9.401, 14.358], [3.736, 2.845, 24.721], [0.244, 8.101, 24.72], [7.271, 9.13, 17.144], [4.02, 10.352, 10.746], [9.377, 2.066, 15.648], [5.516, 7.036, 20.541], [5.509, 2.208, 16.814], [3.305, 1.619, 13.743], [4.476, 0.112, 16.113], [10.361, 8.662, 14.652], [1.817, 5.537, 18.289], [1.867, 0.225, 10.792], [7.803, 7.145, 8.401], [6.801, 4.579, 16.378], [6.963, 2.486, 14.898], [9.291, 6.64, 19.052], [0.285, 5.092, 13.726], [5.25, 1.253, 12.006], [4.128, 5.257, 17.206], [1.196, 3.064, 14.938], [10.008, 7.627, 12.543], [9.261, 1.57, 10.527], [2.021, 0.15, 19.234], [3.479, 9.569, 17.772], [7.06, 4.387, 21.101], [1.386, 3.48, 17.453]]}, "structure_after_r2SCAN": {"cell_angstrom": [10.5, 10.5, 30.0], "elements": "Si O O Si O O O O O O O O O O Si O O O O Si O Si O Si O O O Si O O Si O Si Si O O O O O Si O O Si Si Si Si Si O O O O O O Si Si O O O Si Si Si Si O O O O O O Si Si O O O O O Hf O O Hf Hf O O O Hf Hf O Hf O Hf O O Hf O O O O O O O O O O Hf Hf O Hf O Hf Hf Hf O O Hf O O O O O O O O Hf O O O O O O Hf O O Hf O Hf Hf O Hf O Hf Hf Hf O O O La O La La La O O La O Na Na O O O La Na Na O O O O Na O Na", "tags": "011000001100101101111111010100100110011011101011111001101100001100000110122221121212221222111222221221211121111121112211121121211222111122212122111111111111111111111111", "positions_angstrom": [[5.218, 5.362, 8.039], [1.28, 5.925, 11.464], [7.162, 3.085, 10.119], [4.324, 3.213, 6.15], [1.137, 1.319, 5.965], [6.629, 0.207, 6.168], [0.399, 10.289, 8.12], [4.559, 6.758, 7.48], [1.22, 5.104, 8.839], [10.204, 2.976, 12.473], [2.836, 3.386, 5.508], [2.194, 7.564, 6.695], [0.708, 8.483, 10.236], [7.838, 1.337, 8.285], [1.95, 3.711, 9.272], [9.67, 6.53, 9.898], [4.456, 1.588, 6.278], [8.75, 9.173, 9.39], [7.938, 9.344, 14.375], [7.144, 3.995, 14.59], [5.705, 5.317, 9.545], [4.624, 9.656, 9.491], [1.265, 2.647, 10.302], [5.925, 5.968, 12.792], [0.028, 6.51, 5.547], [8.597, 4.484, 14.137], [10.154, 7.907, 7.7], [0.228, 7.058, 11.125], [5.563, 3.87, 5.274], [4.366, 4.037, 7.572], [2.899, 2.886, 14.149], [4.326, 9.26, 6.327], [7.028, 4.199, 5.975], [10.145, 5.216, 9.099], [7.684, 8.82, 11.79], [3.38, 8.829, 8.692], [7.637, 2.713, 6.184], [6.066, 8.736, 9.66], [5.088, 3.586, 11.497], [1.472, 2.885, 6.244], [4.444, 5.98, 12.043], [5.612, 9.839, 13.129], [6.908, 8.894, 13.232], [0.607, 7.782, 6.377], [3.721, 4.546, 11.669], [0.201, 0.11, 6.498], [7.413, 9.404, 10.341], [7.005, 5.403, 11.663], [3.879, 3.182, 15.381], [5.892, 4.847, 13.936], [1.346, 6.814, 15.131], [1.792, 2.91, 7.836], [9.182, 0.542, 6.187], [6.305, 4.311, 10.7], [7.889, 1.67, 9.834], [9.522, 5.233, 7.597], [6.324, 7.37, 13.445], [3.198, 4.285, 10.129], [10.381, 8.952, 8.933], [7.81, 1.194, 6.683], [5.103, 0.162, 6.72], [3.623, 8.076, 7.266], [9.615, 3.975, 9.949], [7.058, 0.488, 10.555], [5.194, 0.178, 8.327], [0.514, 9.245, 5.663], [6.644, 5.122, 7.27], [0.252, 3.848, 5.771], [9.777, 5.136, 6.009], [10.258, 2.813, 10.926], [2.846, 4.074, 12.936], [8.309, 4.967, 5.288], [1.06, 6.719, 20.13], [5.893, 8.171, 22.375], [5.894, 5.452, 22.19], [2.396, 6.706, 23.772], [2.395, 5.453, 22.19], [10.527, 1.833, 17.233], [9.313, 5.091, 20.061], [5.891, 1.451, 23.764], [7.512, 9.186, 20.464], [4.141, 0.158, 24.128], [3.619, 6.739, 19.5], [7.642, 9.289, 22.661], [0.643, 4.044, 22.678], [2.39, 2.926, 22.382], [2.384, 5.026, 19.815], [7.639, 2.598, 24.198], [9.39, 1.451, 23.766], [9.392, 2.929, 22.385], [1.509, 8.345, 17.861], [3.707, 10.221, 13.724], [8.836, 3.928, 18.408], [7.642, 7.853, 24.194], [2.386, 0.203, 22.177], [9.396, 5.457, 22.196], [9.389, 0.204, 22.177], [2.394, 8.173, 22.374], [0.55, 4.18, 20.569], [0.64, 2.598, 24.199], [5.891, 0.2, 22.176], [7.17, 1.509, 19.667], [4.142, 4.041, 22.67], [0.581, 10.38, 17.856], [9.176, 7.268, 16.058], [5.744, 3.052, 19.934], [4.144, 7.855, 24.193], [2.319, 8.251, 19.807], [8.954, 1.957, 18.617], [2.246, 1.424, 20.145], [5.411, 3.324, 18.094], [10.694, 1.192, 19.564], [5.893, 6.705, 23.773], [8.008, 1.264, 16.968], [10.277, 4.864, 16.282], [4.268, 9.107, 20.506], [7.639, 0.156, 24.133], [4.146, 5.41, 24.145], [9.35, 9.479, 18.404], [8.182, 6.728, 20.478], [4.466, 1.439, 20.187], [4.143, 9.289, 22.657], [6.953, 6.847, 17.776], [2.414, 3.036, 19.179], [7.644, 5.41, 24.151], [4.263, 4.33, 20.578], [9.394, 8.176, 22.383], [0.61, 9.191, 20.563], [9.392, 8.232, 19.987], [5.893, 2.925, 22.379], [0.651, 5.41, 24.154], [2.389, 1.451, 23.765], [10.495, 10.215, 15.908], [5.863, -0.088, 19.935], [8.408, 5.591, 16.953], [5.818, 9.969, 18.014], [0.644, 9.291, 22.659], [0.638, 0.156, 24.134], [9.396, 6.708, 23.779], [0.809, 6.475, 17.009], [7.642, 4.043, 22.676], [1.974, 9.489, 13.274], [4.14, 2.599, 24.194], [0.647, 7.854, 24.192], [7.695, 8.997, 16.785], [4.079, 10.326, 10.792], [9.575, 1.863, 15.182], [5.91, 6.804, 20.082], [5.619, 1.77, 16.409], [3.409, 1.607, 13.255], [4.065, -0.02, 15.567], [10.574, 8.59, 14.308], [2.201, 5.344, 17.794], [1.89, -0.07, 11.172], [7.821, 7.042, 8.508], [6.99, 4.357, 16.171], [6.984, 2.388, 14.442], [9.667, 6.469, 18.506], [0.333, 5.022, 13.743], [5.441, 1.395, 11.956], [4.591, 4.965, 16.705], [1.36, 2.881, 14.663], [9.925, 7.375, 12.451], [9.38, 1.526, 10.42], [2.442, -0.02, 18.795], [3.767, 9.243, 17.301], [7.484, 4.147, 20.565], [1.752, 3.286, 16.973]]}, "run_times": ["melt and quench of 2 cells with the learned potential PET-MAD, 64 runs (168 atoms): 3,001 to 10,819 s each on 4 vCPUs (AMD EPYC, Intel Xeon).", "r²SCAN relaxation, 126 runs (168 atoms): 140 to 1,086 s each on 16 vCPUs (AMD EPYC, Intel Xeon).", "HSE06 single point, 4 runs (168 atoms): 629 to 934 s each on 16 vCPUs (AMD EPYC, Intel Xeon)."]}